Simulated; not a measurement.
{"formula": "Mg8In2Ga", "space_group": "C2/m", "property": "Bader charges", "method": {"name": "r²SCAN, with Bader's analysis of the density", "program": "our DFT code", "known_error": "In our tests on over 100 crystals, our DFT code's and VASP's mean charges of an element differed by 0.01 e in the median, and by about 0.3 e at most, in perchlorates, where our DFT code's match a calculation with all the electrons."}, "notes": ["Sites are numbered by element in the order of the structure's list, and are given only where an element's atoms differ by 0.05 e or more.", "A Bader charge is not an oxidation state: in a salt it's usually smaller, and in an alloy it also counts how the atoms share the space.", "Our own script averages the atoms' charges, and gives any maximum of the density on a bond between two like atoms of a non-metal or metalloid to those atoms.", "Electrons between the atoms, as in an electride, count as an atom's unless the density has a maximum there."], "values": {"mean_charges_e": {"Mg": 1.02, "In": -2.44, "Ga": -3.29}, "charges_of_unlike_sites_e": {"Mg1": 0.87, "Mg2": 1.23, "Mg3": 1.06, "Mg4": 0.93}, "mean_basin_volumes_Å3": {"Mg": 12.0, "In": 46.5, "Ga": 50.6}}, "structure": {"cell": {"a": 15.885, "b": 4.458, "c": 7.021, "beta": 105.87}, "sites": [["Mg", "4i", 0.0908, 0, 0.4471], ["Mg", "4i", 0.1774, 0, 0.9149], ["Mg", "4i", 0.3626, 0, 0.8151], ["Mg", "4i", 0.4571, 0, 0.2635], ["In", "4i", 0.2778, 0, 0.3536], ["Ga", "2a", 0, 0, 0]], "relaxed_in": "r²SCAN", "starting_structure": "a calculated one from the Alexandria database"}, "ground_state": {"method": "r²SCAN", "program": "our DFT code", "energy_above_hull_meV_per_atom": 49, "magnetic_order": "none"}, "run_times": {"this_property": ["Our DFT code, r²SCAN single point with Bader charges (11 atoms, 432 k-points): 20 s on 16 vCPUs (Intel Xeon)."]}}